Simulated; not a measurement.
{"formula": "Sc3Zr3IrTe2", "space_group": "P-62m", "property": "plasma frequency and Fermi velocity", "method": {"name": "r²SCAN", "program": "The DFT code and BoltzTraP2 26.3.1", "known_error": "In our tests on 28 metals, its plasma frequencies missed the measured ones by 13% in the median and were mostly too high, most of all in the magnets Fe and FeSn, at 1.7 and 2.6 times the measured."}, "notes": ["BoltzTraP2 interpolated the bands from 247 irreducible k-points. The sums over the Fermi surface are at 300 K, without spin–orbit coupling. The plasma frequency is Drude's, unscreened. All electrons are taken to have one mean free path λ, which isn't calculated. Correlations that make electrons heavier are left out.", "These are the figures of the magnetic order that is given, and can change much with that order."], "caution": "The crystal's structure or ground state is in some doubt; see the notes after the results.", "values": {"plasma_frequency_eV": 2.79, "rms_fermi_velocity_1e5_m_per_s": 2.55, "resistivity_times_mean_free_path_1e-16_ohm_m2": 19.9, "lowest_plasma_frequency_eV": 1.43, "highest_plasma_frequency_eV": 4.39, "resistivity_times_mean_free_path_along_best_axis_1e-16_ohm_m2": 8.97, "resistivity_times_mean_free_path_along_worst_axis_1e-16_ohm_m2": 50.8, "spin_polarisation_of_current_percent": 10}, "structure": {"cell": {"a": 7.776, "c": 3.693}, "sites": [["Sc", "3f", 0.2432, 0, 0], ["Zr", "3g", 0.5988, 0, 0.5], ["Ir", "1b", 0, 0, 0.5], ["Te", "2c", "1/3", "2/3", 0]], "relaxed_in": "r²SCAN", "starting_structure": "a calculated one from the Open Quantum Materials Database"}, "ground_state": {"method": "r²SCAN", "program": "dft", "energy_above_hull_meV_per_atom": 80, "magnetic_order": "ferromagnetic", "kind_of_order_is_decided_in_this_method": false}, "notes_on_the_results": {"notes": ["The plasma frequency is 1.43 eV in the ab plane and 4.39 along c, with a root mean square of 2.79.", "The resistivity times λ is 50.8 × 10⁻¹⁶ Ω m² in the ab plane and 8.97 along c, with a harmonic mean of 19.9.", "The mean plasma frequency is 2.07 eV for the majority spin and 1.87 eV for the minority spin, which add in squares. In these sums the two spins have 0.67 and 0.31 states per eV and atom, with root-mean-square velocities of 2.28 and 3.07 × 10⁵ m/s. With one relaxation time, the current's spin polarisation is 10%, in favour of the majority spin.", "The remaining notes are on the crystal's structure and ground state.", "The magnetic order is undecided, since the lowest states are too close to rank with confidence. DFT often gives a metal weak moments that the real one lacks, so this one's may not be real.", "The moments vanish in a run with spin–orbit coupling, so the magnetic order that is given may exist only without it."]}, "run_times": {"this_property": ["r²SCAN single point with band energies, 5 runs (9 atoms, 686 k-points, spin-polarised): from 26 s (bands at 120 k-points) to 1.7 min (bands at 320 k-points) on 16 vCPUs, summing to 4.2 min.", "BoltzTraP2, band interpolation and Boltzmann transport, 3 runs (9 atoms, 14 bands): from 5 s (120 irreducible k-points) to 6 s (247 irreducible k-points) on 4 vCPUs (AMD EPYC), summing to 17 s.", "Together these used 69 vCPU-minutes."]}}